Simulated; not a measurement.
{"formula": "Ba2SrO3", "space_group": "Immm", "property": "point defect", "of": {"defect": "Dy on Sr's site"}, "method": {"name": "HSE06 supercell at one k-point, with the atoms held where r²SCAN left them after a search in PBEsol, and corrected for its size, with the 4f electrons of Dy held in the core, as many as Dy³⁺ has", "program": "VASP 6.6.1, with our DFT code for the band gap and the permittivities, and pydefect 0.10.1 for the correction", "known_error": "This sort of defect wasn't checked systematically, but donors' levels deeper than 0.1 eV were 0.3 eV from measured ones on average, and anion vacancies' 0.5 eV; any level at which the 4f shell of Dy gains or loses an electron is missing, and so is any charge that needs one."}, "notes": ["Charges from +1 to −1 were calculated, in a supercell of 54 atoms whose images lie 11.4 Å apart. There, at one mean-value k-point, away from Γ, VASP relaxed ten defect structures with PBEsol, and then, with r²SCAN, the best at each charge that the defect held. A relaxation stops, often at its first step in the second functional, once it is predicted to gain under 4 meV more in the first or 8 meV in the second, and that gain is counted. One that runs out of steps may have up to 50 meV left. The size correction (after Kumagai and Oba) uses a static permittivity of 35 to 44 by axis.", "Only the nearest neighbours are listed, so longer bonds may be left out.", "The remaining notes are on the crystal's structure and ground state.", "The gap in r²SCAN is typically 20 to 30% too narrow, by our tests."], "caution": "Some of these results are doubtful; see the notes after them.", "structure": {"cell": {"a": 3.813, "b": 5.417, "c": 11.556}, "sites": [["Ba", "4i", 0, 0, 0.3346], ["Sr", "2a", 0, 0, 0], ["O", "2d", 0.5, 0, 0.5], ["O", "4j", 0.5, 0, 0.154]], "relaxed_in": "r²SCAN", "starting_structure": "a calculated one from the Alexandria database"}, "values": {"host_band_gap_eV": 3.54, "stable_charges": [1, 0], "further_charges_may_be_stable": true, "transition_levels": [{"charges": "+1/0", "above_valence_band_eV": 3.54, "below_conduction_band_eV": 0.0, "kind": "shallow donor"}]}, "ground_state": {"method": "r²SCAN", "program": "our DFT code", "energy_above_hull_meV_per_atom": 21, "magnetic_order": "none"}, "notes_on_the_results": {"notes": ["VASP then ran HSE06 on two of the defect's structures and on the perfect cell, with the atoms held. Those are the states that were stable in r²SCAN or might become so, and the hybrid hasn't tested any other charge. The valence-band top is the perfect cell's highest level, moved by r²SCAN's step from its k-point to the true top, and the gap of 3.5 eV is HSE06's by our DFT code.", "As the Fermi level rises through the gap, the defect's charge goes from +1 to 0. (+1/0) is shallow: no deeper state of its electron was found, and a hydrogen-like model with a calculated band mass of 0.49 free-electron masses binds it by under 0.01 eV. No negative state was found to be stable in the gap.", "Counting from the valence-band top, the study from r²SCAN's energies, in the same gap, has (+1/0) shallow, under 0.01 eV from the conduction-band bottom by a hydrogen-like model.", "At a charge of +1, it has 6 O at 2.37 Å, where Sr had 6 O at 2.61 to 2.71 Å.", "In HSE06 some of the charge is in a band at a charge of 0, so that state is left out.", "The 4f electrons of Dy are held in the core, so any band edge, level or trapping that they would bring is left out. At a charge of −1 the extra electrons spread widely from each of the search's usual starting structures that settled in PBEsol, whose conduction band lies too low. So four distorted starting structures were relaxed again at a k-point where that band lies 0.24 eV higher. None gave a settled structure with those electrons localised in the gap. A DX centre isn't ruled out.", "These further numbers aren't settled. A state at a charge of 0 isn't counted, since some of the charge is in a band. If it is counted, then by HSE06's own states, at +1 and 0, (+1/0) lies 0.22 eV inside the conduction band. The energy of so spread an electron depends on the cell. At its one k-point, the perfect crystal's lowest empty level lies 0.43 eV above the conduction-band bottom, and the electron gains up to 0.12 eV by exchange with itself.", "A shallow level's depth isn't the hybrid's own, since the model takes its mass and permittivity from the study in r²SCAN. HSE06 often makes so wide a gap too narrow, by a few tenths of an eV or, in the widest, by over 2 eV, so levels may lie further from one edge or both than is given, and one just inside the true gap may be missed.", "Another form of this crystal is 2 meV per atom lower, so this one may be unstable to a distortion that this supercell can't hold."]}, "run_times": {"this_property": ["Our DFT code, r²SCAN single point (6 atoms, 72 k-points): 7 s on 4 vCPUs (AMD EPYC).", "Our DFT code, HSE06 single point (6 atoms, 72 k-points): 13 s on 16 vCPUs (AMD EPYC).", "Our DFT code, r²SCAN single point with band energies (6 atoms, 144 k-points, bands at 4 k-points): 7 s on 4 vCPUs (AMD EPYC).", "Our DFT code, r²SCAN DFPT Γ-point phonons, permittivity and Born charges with their ground state (6 atoms, 128 k-points, further k-points of its own for the field's response): 13 s on 16 vCPUs (AMD EPYC).", "pydefect, finite-size charge corrections, 10 runs: 2 s each on 4 vCPUs (AMD EPYC), summing to 20 s.", "Its runs, timed or not, include those on the perfect crystal, and the semilocal search for the defect's structures."]}}